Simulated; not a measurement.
{"formula": "Ag3Sn2Ge3P6", "space_group": "I-43m", "property": "electric field gradients and quadrupole couplings", "method": {"name": "r²SCAN", "program": "dft", "known_error": "In our tests on 74 crystals, 83 quadrupole couplings of various elements lay typically 10% from the measured ones, and within 25% four times in five, though small ones can be far off."}, "notes": ["The gradients are for atoms at rest. Vzz is the tensor's principal value of largest size. A coupling is the size of eQVzz/h, for the isotope's tabulated quadrupole moment Q (Stone, IAEA, INDC(NDS)-0833, 2021).", "Spin–orbit coupling is left out, which can move the gradients at and beside Sn. In our tests it moved some heavy elements' by next to nothing, and Bi's in Bi₂Se₃ by over half.", "The remaining notes are on the crystal's structure and ground state.", "The ground state's band edges weren't searched for again with spin–orbit coupling, so its gap with that may be too wide. The ground state's two gaps alone don't show whether spin–orbit coupling has inverted the bands."], "caution": "Some of these results are doubtful; see the notes after them.", "structure": {"cell": {"a": 10.541}, "sites": [["Ag", "12e", 0.1941, 0, 0], ["Sn", "8c", 0.2064, 0.2064, 0.2064], ["Ge", "12d", 0.25, 0.5, 0], ["P", "24g", 0.1253, 0.1253, 0.6341]], "relaxed_in": "r²SCAN", "starting_structure": "a measured one from the Crystallography Open Database"}, "values": {"sites": {"Ag": {"Vzz_1e21_V_per_m2": 6.86, "asymmetry": 0.75}, "Sn": {"Vzz_1e21_V_per_m2": -13.2, "asymmetry": 0.0}, "Ge": {"Vzz_1e21_V_per_m2": 0.113, "asymmetry": 0.0, "Vzz_axis": "along ⟨100⟩", "isotope": "73Ge", "quadrupole_coupling_size_MHz": 0.537, "highest_NQR_line_MHz": 0.089}, "P": {"Vzz_1e21_V_per_m2": 4.36, "asymmetry": 0.84}}}, "ground_state": {"method": "r²SCAN", "program": "dft", "energy_above_hull_meV_per_atom": 0, "magnetic_order": "none"}, "notes_on_the_results": {"notes": ["Among the atoms of Ge, Vzz lies along 3 different directions.", "By Löwdin's projections, Ge's p orbital along the axis of Vzz holds 0.82 electrons, and the two across it 0.81 each on average. These counts move charge from anions to cations, so they compare only between sites with like neighbours, and to about 0.03 electron. In our tests an imbalance of under 0.2 electron followed the gradient poorly.", "Where the asymmetry is near 1, Vzz's sign and axis say little.", "The remaining notes are on the crystal's structure and ground state.", "In r²SCAN, a gap as narrow as this crystal's is often half the real one, or less."]}, "run_times": {"this_property": ["r²SCAN single point with electric field gradients (28 atoms, 4×4×4 k-mesh): 39 s on 4 vCPUs (AMD EPYC).", "r²SCAN single point (28 atoms, 4×4×4 k-mesh): 48 s on 4 vCPUs (AMD EPYC).", "Together these used 5.8 vCPU-minutes."]}}